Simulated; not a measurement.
{"formula": "RbCuZrSe3", "space_group": "Cmcm", "property": "relaxed structure and ground state", "method": {"name": "optB86b-vdW", "program": "VASP 6.6.1", "in_general": "The crystal is relaxed with density functional theory in VASP, a plane-wave PAW code, using optB86b-vdW, a nonlocal van der Waals functional, with spin. DFT starts from a learned potential's guess (PET-MAD or PET-OMat) where that lies near the starting structure, and from the starting structure too where the guess goes far. A few collinear magnetic orders are tried wherever a moment survives, and the relaxation keeps the starting symmetry unless such an order lowers it. All this is at 0 K, for perfectly ordered crystals, without zero-point energy, spin–orbit coupling or a Hubbard U. VASP gives the energies, forces and stresses, and our own optimiser moves the atoms and the cell, with the stress corrected for the finite cutoff."}, "values": {"volume_Å3_per_atom": 24.87, "density_g_per_cm3": 5.31, "formation_energy_eV_per_atom": -1.166, "band_gap_eV": 0.25, "least_direct_gap_eV": 0.25, "magnetic_order": "none"}, "structure": {"cell": {"a": 3.89, "b": 15.086, "c": 10.172}, "sites": [["Rb", "4c", 0, 0.2529, 0.25], ["Cu", "4c", 0, 0.5343, 0.25], ["Zr", "4a", 0, 0, 0], ["Se", "4c", 0, 0.9355, 0.25], ["Se", "8f", 0, 0.3784, 0.5505]], "relaxed_in": "optB86b-vdW", "starting_structure": "a calculated one from the Alexandria database", "before_relaxation": {"space_group": "Cmcm", "cell": {"a": 3.933, "b": 15.591, "c": 10.269}, "sites": [["Rb", "4c", 0, 0.2526, 0.25], ["Cu", "4c", 0, 0.5312, 0.25], ["Zr", "4a", 0, 0, 0], ["Se", "4c", 0, 0.9361, 0.25], ["Se", "8f", 0, 0.3829, 0.5531]]}}, "notes_on_the_results": {"notes": ["Relaxed RbCuZrSe₃: space group Cmcm, 12 atoms in the primitive cell, 24.87 Å³ per atom, 5.31 g/cm³", "Neighbours: Rb has 8 Se (2 at 3.37, 4 at 3.44 and 2 at 3.60 Å). Cu has 4 Se (2 at 2.42 and 2 at 2.45 Å) and 4 Zr at 3.24 Å [CuSe₄ tetrahedron, angles 105 to 114°]. Zr has 6 Se at 2.72 Å and 4 Cu at 3.24 Å [ZrSe₆ octahedron, angles 86 to 94°]. Se1 has 2 Cu at 2.45 Å (105° apart), 2 Zr at 2.72 Å and 2 Rb at 3.37 Å. Se2 has 1 Cu at 2.42 Å, 2 Zr at 2.72 Å and 3 Rb (2 at 3.44 and 1 at 3.60 Å). The shortest Rb–Cu distance is 3.83 Å, Rb–Rb 3.89 Å, Cu–Cu 3.89 Å and Zr–Zr 3.89 Å.", "Formation energy: −1.166 eV per atom, from bcc Rb (space group Im-3m), fcc Cu (space group Fm-3m), hcp Zr (space group P6_3/mmc) and trigonal Se (space group P3_121).", "Magnetism: no moments survive from a start with parallel spins.", "Band gap (optB86b-vdW): 0.25 eV, direct, at Γ."]}, "run_times": {"this_calculation": ["The learned potential PET-MAD, first guess at the structure, which DFT may not use (12 atoms): 10 s on 4 vCPUs (Intel Xeon).", "VASP, optB86b-vdW single point, 2 runs (12 atoms): 59 s (20 k-points, spin-polarised, light settings) and 1.8 min (80 k-points) on 16 vCPUs (AMD EPYC).", "The learned potential PET-OMat, finite-difference Hessian to precondition DFT's relaxation (12 atoms): 7 s on 4 vCPUs (Intel Xeon).", "VASP, optB86b-vdW relaxation (12 atoms, 48 k-points, 3 steps): 3.2 min on 16 vCPUs (AMD EPYC).", "VASP, optB86b-vdW single point with band energies (12 atoms, 80 k-points, bands at 107 k-points): 4.2 min on 16 vCPUs (AMD EPYC).", "Together these used 2.7 vCPU-hours."]}}